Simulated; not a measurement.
{"material": "amorphous Al₀.₈La₀.₂O₁.₀₉N₀.₂₇ on GaN", "family": "amorphous insulators on GaN and silicon carbide", "design": {"channel": "GaN", "host": "Al", "guest": "La", "share": 0.2, "nitrogen": 0.2}, "what": "one cell of amorphous Al₀.₈La₀.₂O₁.₀₉N₀.₂₇", "formula": "Al40La10N14O54", "method": "Quenched from the melt with the learned potential PET-MAD, which also gave the vibrations, and relaxed with its cell in r²SCAN (our DFT code). The gap with vibrations is from one snapshot, so its difference from the gap at rest is noisy. A gap is at Γ. It passes over one filled level for every 20 anions, and up to as many empty ones that are spread over fewer than ten atoms. Our DFT code is version 0.2.0, and VASP is version 6.6.1, in our patched build r10. PET-MAD gives forces in two ways, as the gradient of its energy and by a quicker direct prediction, which needn't agree with it. This cell was quenched with the gradient, and the glasses in the method's own check against measurements with the direct forces. The optical permittivity is from r²SCAN in VASP.", "check_against_measurements": {"summary": "Barriers for holes were compared with 18 photoemission values from three groups, mostly of simple oxides on GaN. A change of insulator within one group's values was 0.63 eV off, against 1.03 eV for predicting no change, but among the metal oxides alone it was hardly better than predicting no change. Barriers for electrons failed the same check (1.6 eV off, no better than no change), and oxynitrides, the interface's own dipole and the other properties are unchecked.", "properties": {"barrier for holes": {"bar": "missed, with an error in a change of 0.63 eV, where 0.5 was allowed and predicting no change gives 1.03", "least_change_taken_as_resolved": "0.65 eV"}}, "failed": {"barrier for electrons": "an error in a change of 1.63 eV, against a bar of 0.50 and 1.60 for predicting no change"}}, "known_limit": "Against 12 measured cases on GaN and SiC, ten of this method's conduction edges were within about 0.8 eV, as often high as low. MgO's was about 3 eV too low, and that of an oxide of Al and Ti 1.5 eV too high. So a change in the barrier for electrons between insulators was no better than predicting none.", "caveats": ["By our own rule, a cell is partly crystallised if its cations' strongest Bragg peak is over half a perfect crystal's. Glassy ones have 0.15 to 0.4 of it, and some lie between.", "The hybrid's gaps of these glasses can miss those of real films by about 2 eV either way. Silica's is 9.9 eV against a measured 8.9 (Afanas'ev and Stesmans, 2000), and MgO's barriers on GaN are 2.3 eV for holes and 0.1 for electrons, against a measured 1.2 and 2.8 (Supardan and colleagues, 2019)."], "quench_ps": 13.8, "partly_crystallised": false, "density_g_cm3": 3.729, "optical_permittivity_zz": 3.322, "gap_ev": {"r2scan": 3.134, "hse06": 4.012, "dielectric_dependent_pbe0": 5.171, "dielectric_dependent_pbe0_with_vibrations": 5.049}, "cations": {"Al": {"anions_around": 4.15, "median_bond_angstrom": 1.804}, "La": {"anions_around": 7.6, "median_bond_angstrom": 2.583}}, "largest_force_left_ev_angstrom": 0.018, "structure_from_learned_potential": {"lattice_angstrom": [[11.634, 0.0, 0.0], [0.0, 11.634, 0.0], [0.0, 0.0, 11.634]], "sites_fractional": [["Al", 0.0477, 0.4663, 0.3828], ["O", 0.2031, 0.0445, 0.1949], ["Al", 0.0541, 0.5663, 0.108], ["O", 0.6565, 0.3545, 0.493], ["O", 0.5116, 0.0177, 0.5102], ["O", 0.791, 0.7786, 0.9811], ["O", 0.5254, 0.8478, 0.1281], ["Al", 0.7343, 0.1241, 0.0399], ["O", 0.9968, 0.7133, 0.8707], ["Al", 0.1798, 0.8178, 0.6989], ["N", 0.8274, 0.7691, 0.45], ["La", 0.649, 0.145, 0.5621], ["N", 0.6731, 0.0872, 0.9068], ["N", 0.7344, 0.243, 0.7303], ["Al", 0.9702, 0.0076, 0.9908], ["O", 0.1021, 0.1935, 0.5432], ["O", 0.9239, 0.6454, 0.1085], ["O", 0.2686, 0.8327, 0.1843], ["O", 0.498, 0.116, 0.7736], ["O", 0.1164, 0.6772, 0.6514], ["O", 0.8859, 0.1205, 0.0532], ["O", 0.6706, 0.0772, 0.1697], ["O", 0.7569, 0.4987, 0.9137], ["O", 0.6918, 0.2708, 0.0827], ["O", 0.9343, 0.1487, 0.7421], ["Al", 0.229, 0.375, 0.1218], ["Al", 0.2803, 0.3895, 0.3684], ["O", 0.5335, 0.4932, 0.0581], ["Al", 0.107, 0.7765, 0.9597], ["Al", 0.8436, 0.6155, 0.4586], ["Al", 0.3939, 0.3894, 0.609], ["La", 0.663, 0.4423, 0.6882], ["Al", 0.6091, 0.2152, 0.8257], ["O", 0.4355, 0.0324, 0.2187], ["La", 0.3709, 0.1095, 0.3958], ["O", 0.5507, 0.6162, 0.8336], ["Al", 0.5715, 0.9702, 0.2069], ["Al", 0.5521, 0.884, 0.463], ["O", 0.7741, 0.2729, 0.307], ["O", 0.8014, 0.501, 0.3687], ["O", 0.3061, 0.8013, 0.6123], ["Al", 0.1411, 0.6205, 0.5109], ["Al", 0.9907, 0.1981, 0.439], ["O", 0.543, 0.2276, 0.3224], ["Al", 0.5276, 0.7599, 0.2667], ["O", 0.2776, 0.1419, 0.8317], ["N", 0.1193, 0.2666, 0.1127], ["N", 0.3257, 0.4337, 0.2244], ["Al", 0.1464, 0.1742, 0.2351], ["O", 0.3135, 0.1197, 0.5946], ["Al", 0.3061, 0.7041, 0.1207], ["N", 0.8956, 0.9641, 0.8536], ["O", 0.0702, 0.4903, 0.2355], ["Al", 0.3693, 0.8415, 0.9208], ["Al", 0.6596, 0.2185, 0.23], ["Al", 0.8863, 0.2741, 0.6648], ["Al", 0.7554, 0.8037, 0.315], ["Al", 0.2905, 0.825, 0.4592], ["Al", 0.5456, 0.3601, 0.3932], ["N", 0.6253, 0.8921, 0.3294], ["O", 0.5721, 0.4641, 0.2877], ["Al", 0.6578, 0.4092, 0.009], ["Al", 0.3687, 0.1888, 0.715], ["Al", 0.8933, 0.7948, 0.0965], ["O", 0.191, 0.7196, 0.413], ["O", 0.8645, 0.858, 0.2262], ["O", 0.9867, 0.4626, 0.0121], ["O", 0.0193, 0.1262, 0.31], ["N", 0.221, 0.8402, 0.8565], ["O", 0.407, 0.3728, 0.4556], ["O", 0.7632, 0.4726, 0.1275], ["N", 0.6685, 0.684, 0.2372], ["O", 0.4237, 0.6529, 0.2067], ["N", 0.0244, 0.8743, 0.0554], ["O", 0.8598, 0.2036, 0.519], ["O", 0.1648, 0.6598, 0.0611], ["O", 0.453, 0.519, 0.6535], ["La", 0.1366, 0.2831, 0.8798], ["Al", 0.706, 0.5367, 0.2556], ["N", 0.1768, 0.4544, 0.4791], ["La", 0.0837, 0.901, 0.2872], ["Al", 0.8737, 0.8109, 0.8554], ["Al", 0.0145, 0.0243, 0.7694], ["O", 0.228, 0.2494, 0.3392], ["O", 0.334, 0.9726, 0.9939], ["La", 0.4753, 0.7162, 0.6794], ["La", 0.9255, 0.3037, 0.165], ["O", 0.8275, 0.7582, 0.7248], ["O", 0.0886, 0.0682, 0.9097], ["O", 0.6141, 0.8053, 0.578], ["O", 0.4997, 0.8681, 0.8429], ["O", 0.3828, 0.7068, 0.9872], ["O", 0.0299, 0.3585, 0.7047], ["O", 0.6935, 0.9975, 0.7024], ["O", 0.4958, 0.286, 0.6559], ["O", 0.2554, 0.4143, 0.979], ["Al", 0.3217, 0.9688, 0.1454], ["Al", 0.8539, 0.5377, 0.0218], ["O", 0.572, 0.3479, 0.8894], ["N", 0.2198, 0.965, 0.4342], ["La", 0.411, 0.4813, 0.8756], ["N", 0.2759, 0.3386, 0.7007], ["Al", 0.4583, 0.5049, 0.1926], ["O", 0.7648, 0.6046, 0.5927], ["Al", 0.228, 0.0094, 0.8838], ["Al", 0.7936, 0.0784, 0.7921], ["Al", 0.1827, 0.0494, 0.5656], ["Al", 0.1484, 0.3363, 0.6045], ["N", 0.1151, 0.9607, 0.6754], ["O", 0.8489, 0.4079, 0.5944], ["O", 0.9663, 0.3417, 0.3872], ["O", 0.4361, 0.7945, 0.4078], ["Al", 0.5815, 0.9937, 0.8107], ["La", 0.603, 0.7033, 0.0098], ["O", 0.993, 0.5799, 0.4735], ["Al", 0.809, 0.3537, 0.4431], ["Al", 0.7586, 0.7633, 0.591], ["La", 0.948, 0.579, 0.7119]]}, "structure_after_r2scan": {"lattice_angstrom": [[11.636, -0.096, 0.074], [-0.096, 11.688, -0.116], [0.074, -0.116, 11.557]], "sites_fractional": [["Al", 0.0462, 0.4671, 0.3845], ["O", 0.2095, 0.048, 0.1957], ["Al", 0.0542, 0.5669, 0.1077], ["O", 0.6542, 0.3541, 0.4947], ["O", 0.5104, 0.0194, 0.5069], ["O", 0.7914, 0.7819, 0.984], ["O", 0.5301, 0.8453, 0.1268], ["Al", 0.7352, 0.1236, 0.0384], ["O", 0.9959, 0.7167, 0.8696], ["Al", 0.1792, 0.8208, 0.698], ["N", 0.8255, 0.766, 0.4525], ["La", 0.6492, 0.1444, 0.5625], ["N", 0.6722, 0.0853, 0.9052], ["N", 0.7363, 0.2416, 0.7339], ["Al", 0.9708, 0.0096, 0.9914], ["O", 0.1005, 0.1942, 0.5438], ["O", 0.9249, 0.6457, 0.1051], ["O", 0.2701, 0.8344, 0.1796], ["O", 0.5022, 0.1136, 0.7666], ["O", 0.1169, 0.6784, 0.6537], ["O", 0.8865, 0.1235, 0.0519], ["O", 0.6734, 0.0763, 0.1695], ["O", 0.7573, 0.4966, 0.9141], ["O", 0.692, 0.2695, 0.083], ["O", 0.9365, 0.1508, 0.7426], ["Al", 0.2315, 0.3736, 0.121], ["Al", 0.2793, 0.3892, 0.3696], ["O", 0.5352, 0.4917, 0.0596], ["Al", 0.1076, 0.7788, 0.9588], ["Al", 0.8424, 0.6146, 0.4605], ["Al", 0.3899, 0.388, 0.6102], ["La", 0.6615, 0.4428, 0.6925], ["Al", 0.6105, 0.212, 0.8288], ["O", 0.4407, 0.0288, 0.2191], ["La", 0.3688, 0.1101, 0.3924], ["O", 0.5525, 0.611, 0.8303], ["Al", 0.5763, 0.9675, 0.2077], ["Al", 0.5509, 0.8845, 0.4631], ["O", 0.774, 0.2717, 0.3087], ["O", 0.8008, 0.4992, 0.3692], ["O", 0.3059, 0.8029, 0.6099], ["Al", 0.1412, 0.6214, 0.5119], ["Al", 0.9902, 0.1982, 0.4389], ["O", 0.5424, 0.2276, 0.322], ["Al", 0.5302, 0.7595, 0.2656], ["O", 0.2821, 0.1436, 0.8345], ["N", 0.1198, 0.2663, 0.1136], ["N", 0.3258, 0.4333, 0.2258], ["Al", 0.146, 0.1742, 0.2345], ["O", 0.3129, 0.1209, 0.5933], ["Al", 0.3075, 0.7046, 0.1175], ["N", 0.8948, 0.9668, 0.8541], ["O", 0.0641, 0.495, 0.2372], ["Al", 0.3702, 0.8433, 0.9191], ["Al", 0.6604, 0.217, 0.2301], ["Al", 0.8856, 0.2748, 0.6664], ["Al", 0.7574, 0.8011, 0.3176], ["Al", 0.2894, 0.8255, 0.4566], ["Al", 0.5445, 0.3599, 0.3943], ["N", 0.6291, 0.8911, 0.3298], ["O", 0.5697, 0.4656, 0.2913], ["Al", 0.6583, 0.407, 0.012], ["Al", 0.3706, 0.1886, 0.7152], ["Al", 0.8946, 0.7943, 0.0975], ["O", 0.1895, 0.7186, 0.4114], ["O", 0.8708, 0.8548, 0.2316], ["O", 0.9873, 0.4604, 0.0117], ["O", 0.0188, 0.1237, 0.3094], ["N", 0.2219, 0.8434, 0.8557], ["O", 0.4047, 0.3686, 0.4565], ["O", 0.7633, 0.4705, 0.1285], ["N", 0.6697, 0.6822, 0.2371], ["O", 0.4242, 0.6536, 0.2023], ["N", 0.0247, 0.8777, 0.0546], ["O", 0.859, 0.2037, 0.5194], ["O", 0.164, 0.6624, 0.0599], ["O", 0.4484, 0.519, 0.6514], ["La", 0.1341, 0.2827, 0.8772], ["Al", 0.7052, 0.5363, 0.2575], ["N", 0.1756, 0.4567, 0.4804], ["La", 0.0844, 0.902, 0.2847], ["Al", 0.8737, 0.8137, 0.8564], ["Al", 0.0144, 0.0265, 0.7692], ["O", 0.2256, 0.2497, 0.341], ["O", 0.338, 0.9758, 0.9923], ["La", 0.4706, 0.7135, 0.679], ["La", 0.927, 0.3055, 0.1665], ["O", 0.8242, 0.7591, 0.7268], ["O", 0.0905, 0.0693, 0.9093], ["O", 0.6099, 0.8037, 0.5768], ["O", 0.4996, 0.8678, 0.8374], ["O", 0.3824, 0.7085, 0.9817], ["O", 0.0263, 0.3615, 0.7053], ["O", 0.6981, 0.9966, 0.6974], ["O", 0.4914, 0.2905, 0.6626], ["O", 0.255, 0.4156, 0.9784], ["Al", 0.325, 0.97, 0.1441], ["Al", 0.8553, 0.5338, 0.0222], ["O", 0.5731, 0.3437, 0.8935], ["N", 0.219, 0.964, 0.4325], ["La", 0.4136, 0.4737, 0.8731], ["N", 0.271, 0.3384, 0.7029], ["Al", 0.4584, 0.5061, 0.1945], ["O", 0.7602, 0.6034, 0.5949], ["Al", 0.2305, 0.0114, 0.8849], ["Al", 0.7954, 0.0794, 0.791], ["Al", 0.1813, 0.0502, 0.5648], ["Al", 0.1459, 0.3384, 0.6049], ["N", 0.115, 0.9613, 0.6748], ["O", 0.8462, 0.4075, 0.5967], ["O", 0.9665, 0.3409, 0.3888], ["O", 0.4347, 0.7965, 0.4035], ["Al", 0.5831, 0.9921, 0.8049], ["La", 0.6042, 0.6997, 0.0079], ["O", 0.9912, 0.5795, 0.4781], ["Al", 0.8075, 0.3539, 0.4448], ["Al", 0.7547, 0.7626, 0.5932], ["La", 0.9446, 0.5812, 0.7119]]}, "run_times": ["r²SCAN and HSE06 on the channel's crystal in our DFT code (4 atoms): 11 s on 16 vCPUs (Intel Xeon).", "melt and quench of the insulator on the channel with PET-MAD, 10 runs (306 atoms): 1,052 to 4,009 s each on 16 vCPUs (AMD EPYC, Intel Xeon).", "r²SCAN relaxation of the stack in our DFT code, 10 runs (396 atoms): 361 to 1,203 s each on 16 vCPUs (AMD EPYC, Intel Xeon).", "melt, quench and vibrations of the glass with PET-MAD, on its energy's gradient, 6 runs (118 atoms): 2,925 to 10,818 s each on 4 vCPUs (AMD EPYC).", "r²SCAN relaxation of the glass in our DFT code, 6 runs (118 atoms): 113 to 396 s each on 16 vCPUs (AMD EPYC, Intel Xeon).", "levels of the glass in our DFT code, once with HSE06 and twice with dielectric-dependent PBE0, 6 runs (118 atoms): 225 to 606 s each on 16 vCPUs (AMD EPYC, Intel Xeon)."]}